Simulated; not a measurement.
{"formula": "CoMnCr4S8", "space_group": "F-43m", "property": "band gap", "method": {"name": "HSE06, without phonons or spin–orbit coupling", "program": "dft", "known_error": "In our tests on 44 magnetic insulators of 3d metals, HSE06 missed the measured gap, mostly an edge of absorption, by 0.7 eV on average, and was usually too wide."}, "notes": ["The least direct gap is taken within one spin.", "HSE06's band edges were sought on its k-mesh, at points where the ground state's bands lie at or near their edges, and where its own levels pointed to a narrower gap. So a place that symmetry doesn't fix is usually taken from those bands, and is only rough.", "HSE06 can open a false gap in a magnetic chalcogenide, pnictide or intermetallic compound of V, Cr, Fe, Co or Ni that is really a metal, or make a real gap far too wide: in one of our tests three times the measured one.", "Coordinates of k are in the reciprocal axes of the conventional cell.", "The remaining notes are on the crystal's structure and ground state.", "r²SCAN's large moments can open a gap in a chalcogenide or pnictide of Fe, Co or Ni that is really a metal, as FeSe is, though a real gap may also be over twice as wide.", "r²SCAN can choose the wrong magnetic order, or give one to a crystal that really has none."], "values": {"band_gap_eV": 1.97, "gap_type": "indirect", "valence_top_at": "near k = (0.33, 0.33, 0.33)", "conduction_bottom_at": "X", "least_direct_gap_eV": 2.31, "least_direct_gap_at": "X"}, "structure": {"cell": {"a": 10.012}, "sites": [["Co", "4a", 0, 0, 0], ["Mn", "4c", 0.25, 0.25, 0.25], ["Cr", "16e", 0.6258, 0.6258, 0.6258], ["S", "16e", 0.3859, 0.3859, 0.3859], ["S", "16e", 0.8671, 0.8671, 0.8671]], "relaxed_in": "r²SCAN", "starting_structure": "a calculated one from the Materials Project"}, "ground_state": {"method": "r²SCAN", "program": "dft", "energy_above_hull_meV_per_atom": 1, "band_gap_eV": 0.92, "magnetic_order": "ferrimagnetic"}, "notes_on_the_results": {"notes": ["Both edges belong to the majority spin."]}, "run_times": {"this_property": ["HSE06 single point with band energies (14 atoms, 3×3×3 k-mesh, bands at 3 k-points, spin-polarised): 47 s on 16 vCPUs (AMD EPYC)."]}}